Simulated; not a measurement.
{"formula": "AlN", "space_group": "P4_2/mnm", "property": "point defect", "of": {"defect": "interstitial Al"}, "method": {"name": "DD-RSH-CAM supercell at one k-point, with the atoms held where r²SCAN left them after a search in PBEsol, and corrected for its size", "program": "VASP 6.6.1, with our DFT code for the band gap and the permittivities, and pydefect 0.10.1 for the correction"}, "notes": ["Charges from +3 to −3 were calculated, in a supercell of 64 atoms whose images lie 9.7 Å apart. There, at one mean-value k-point, away from Γ, VASP relaxed 23 defect structures with PBEsol, and then, with r²SCAN, the best at each charge that the defect held. A relaxation stops, often at its first step in the second functional, once it is predicted to gain under 4 meV more in the first or 8 meV in the second, and that gain is counted. One that runs out of steps may have up to 50 meV left. The size correction (after Kumagai and Oba) uses a static permittivity of 6.9 to 8.3 by axis.", "Each charge's spin was chosen at a k-point that splits degenerate levels, and in PBEsol unless another came close there, so a higher one may be the true one. Only the nearest neighbours are listed, so longer bonds may be left out.", "The remaining notes are on the crystal's structure and ground state.", "The gap in r²SCAN is typically 20 to 30% too narrow, by our tests."], "caution": "Some of these results are doubtful; see the notes after them.", "values": {"host_band_gap_eV": 6.13, "stable_charges": [3, 2, 1, -1], "further_charges_may_be_stable": true, "transition_levels": [{"charges": "+3/+2", "above_valence_band_eV": 4.42, "below_conduction_band_eV": 1.72}, {"charges": "+2/+1", "above_valence_band_eV": 4.46, "below_conduction_band_eV": 1.67}, {"charges": "+1/-1", "above_valence_band_eV": 5.35, "below_conduction_band_eV": 0.78}]}, "structure": {"cell": {"a": 5.286, "c": 3.1}, "sites": [["Al", "4f", 0.1768, 0.1768, 0], ["N", "4g", 0.1848, 0.8152, 0]], "relaxed_in": "r²SCAN", "starting_structure": "a calculated one from the Open Quantum Materials Database"}, "ground_state": {"method": "r²SCAN", "program": "our DFT code", "energy_above_hull_meV_per_atom": 33, "magnetic_order": "none"}, "notes_on_the_results": {"notes": ["VASP then ran DD-RSH-CAM on seven of the defect's structures and on the perfect cell, with the atoms held. Those are the states that were stable in r²SCAN or might become so, and the hybrid hasn't tested any other charge. The valence-band top is the perfect cell's highest level, moved by r²SCAN's step from its k-point to the true top, and the gap of 6.1 eV is DD-RSH-CAM's by our DFT code. DD-RSH-CAM's share of exact exchange falls from 100% at short range to 24% at long range, which is the inverse of the crystal's electronic permittivity, and is half way between at 0.3 Å.", "As the Fermi level rises through the gap, the defect's charge goes from +3 to +2, then +1, then −1. (+3/+2) lies 4.42 eV above the valence-band top and 1.72 eV below the conduction-band bottom. (+2/+1) lies 4.46 eV above the valence-band top and 1.67 eV below the conduction-band bottom. (+1/−1) lies 5.35 eV above the valence-band top and 0.78 eV below the conduction-band bottom. It takes more than one electron at once, but there the charge 0 lies 0.04 eV higher, so near that a negative U isn't shown.", "Counting from the valence-band top, the study from r²SCAN's energies, in HSE06's gap of 5.2 eV, has (+3/+2) at 3.75 eV; (+2/+1) at 3.92 eV; (+1/0) at 4.73 eV; (0/−1) at 4.77 eV. That puts (+3/+2) 1.45 eV, (+2/+1) 1.28 eV, (+1/0) 0.48 eV and (0/−1) 0.44 eV below HSE06's conduction-band bottom.", "At a charge of +3, it has 4 N at 1.84 to 1.97 Å, and one Al atom has moved 1.3 Å away from it. At a charge of +2, with one unpaired electron and 52% of the atoms' spin on one Al and one N, it has 3 N at 1.87 to 1.99 Å, and one Al atom has moved 1.3 Å away from it. At a charge of +1, it has 3 N at 1.87 to 2.05 Å, and one Al atom has moved 1.4 Å away from it. At a charge of −1, it has 3 N at 1.88 to 2.02 Å, and one Al atom has moved 1.2 Å away from it.", "The charge +2 is stable by only 0.02 eV, which is within this method's error, so it may not be stable at all.", "The remaining notes are on the crystal's structure and ground state.", "The crystal lies 33 meV per atom above another structure of this formula, a measured one (COD 9008860) in space group P6_3mc."], "on_the_method": {"known_error": "This sort of defect wasn't checked systematically, but donors' levels deeper than 0.1 eV were 0.4 eV from measured ones on average, and anion vacancies' 0.2 eV."}}, "run_times": {"this_property": ["Our DFT code, r²SCAN DFPT permittivity and Born charges with their ground state (8 atoms, 90 k-points, further k-points of its own for the field's response): 10 s on 4 vCPUs (AMD EPYC).", "Our DFT code, RPA@r²SCAN dielectric matrix at one q-point with its ground state (8 atoms, 8 k-points, 777 empty bands, 150 eV screening cutoff): 15 s on 4 vCPUs (Intel Xeon).", "Our DFT code, DD-RSH-CAM single point (8 atoms, 54 k-points): 7 s on 16 vCPUs (Intel Xeon).", "Our DFT code, DD-RSH-CAM's screened stand-in single point with band energies (8 atoms, 54 k-points, bands at 1 k-point): 8 s on 16 vCPUs (Intel Xeon).", "Our DFT code, r²SCAN single point (8 atoms, 90 k-points): 4 s on 4 vCPUs (AMD EPYC).", "Our DFT code, HSE06 single point with band energies (8 atoms, 54 k-points, bands at 1 k-point): 7 s on 16 vCPUs (AMD EPYC).", "Our DFT code, r²SCAN single point with band energies (8 atoms, 250 k-points, bands at 4 k-points): 5 s on 4 vCPUs (AMD EPYC).", "Our DFT code, r²SCAN DFPT Γ-point phonons, permittivity and Born charges with their ground state (8 atoms, 90 k-points, further k-points of its own for the field's response): 16 s on 4 vCPUs (AMD EPYC).", "pydefect, finite-size charge corrections, 34 runs: 1 to 3 s each on 4 vCPUs (AMD EPYC), summing to 81 s.", "Its runs, timed or not, include those on the perfect crystal, and the semilocal search for the defect's structures."]}}